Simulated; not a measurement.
{"title": "H₂O breaking the last Ge–Si back bond of (*Si)GeF₃, on Si(111), with one H on each top Si atom", "sort": "cleavage of the last back bond", "process": "chemical etching, by neutral molecules or atoms in a vacuum, with no ions, light or solvent", "equation": "(*Si)GeF₃ + H₂O(g) → *SiH + GeF₃(OH)(g)", "notation": "A star marks an atom that is bound to the rest of the solid, a dot a dangling bond, and (g) one molecule or atom in the gas.", "surface": "Si(111), with one H on each top Si atom. In place of one H, a further Ge atom with F, F and F was bound to the surface.", "molecules": ["H₂O, water"], "series": [{"series": "A molecule breaks one of a surface atom's bonds (the proton's relay: none; the surface: Si(111), with one H on each top Si atom; the site: 1; the bond: to *Si (a back bond); the atom's end groups: F₃; the atom's bonds to the solid: 1; the added atom: Ge)", "what_changes": "the etchant", "here": "H₂O"}, {"series": "A molecule breaks one of a surface atom's bonds (the etchant: H₂O; the proton's relay: none; the surface: Si(111), with one H on each top Si atom; the site: 1; the bond: to *Si (a back bond); the atom's bonds to the solid: 1; the added atom: Ge)", "what_changes": "the atom's end groups", "here": "F₃"}], "method": {"slab": "The slab was cut from the bulk crystal, with 3 bilayers and an H-capped back. The lowest bilayer and its H are held. For this record DFT relaxed all but the 27 held atoms of the slab's 75 (GeSi₅₄H₁₇F₃), in a periodic cell of 11.53 by 11.53 Å at 120° (1.15 nm²) that is 27.5 Å high. The cell's sides and the held atoms' places were set beforehand, with our DFT code, another plane-wave PAW code.", "dft": "Plane-wave PAW DFT in VASP 6.6.1, with a cutoff of 500 eV, a 2×2 mesh of k-points shifted from Γ by 0.5 and 0.5 of a step, Gaussian smearing of 0.01 eV and a dipole correction. Each gas is one molecule in a box, at the same cutoff. The PAW datasets are VASP's F_GW_new, Ge_d, H_GW, O_GW_new and Si, whose projectors are applied in real space on slabs. Structures were converged on r²SCAN+rVV10's own forces, to 0.03 eV/Å unless a doubt says otherwise, by our optimiser, in which a learned potential only chooses the next point. Each energy is then a single point from a fresh start, with its total moment held at a whole number. Where a closed shell on a slab had orbitals that polarise easily, or a narrow gap, a start with opposed moments was tried too, and a triplet if that won, if the gap was narrow or, in r²SCAN+rVV10, if one atom had filled and empty levels close together. A molecule with a small gap was tried at other total moments. Other methods began from r²SCAN+rVV10's moments, and on a slab kept an open shell's total. The lowest state is given, and that search can miss a lower one. The values in HSE06-D3(BJ), rev-vdW-DF2 and RPBE are such single points on r²SCAN+rVV10's structures, and not those methods' own minima or saddles. RPBE has no dispersion term, so can put a state that dispersion binds, as it does a large adsorbed molecule, far too high. Short launches in RPBE start each run, seed its spins, and print the charges of r²SCAN+rVV10's orbitals, which they then hold still. Their energies and forces, of which VASP can warn, aren't used. HSE06's exact exchange is on VASP's coarser grid (PRECFOCK = Fast), which by an estimate puts about 1% of such cases off by 0.02 to 0.05 eV, or over 10% of a small value.", "search": "Paths were searched with the potential PET-MAD (PET-MAD-S 1.6, learned from r²SCAN without spin), with D3(BJ) added. From 1 choice of reacting atoms it relaxed 112 poses with the bonds half made, tried to climb from 16 of them to saddles, and drove the bonds from 10 other starts, and found 24 paths, repeats included. 3 of the lowest paths were then tried in DFT. The record gives one that runs downhill from the gas if there is one, and otherwise the lowest, preferring those without side reactions. Each saddle has a negative curvature in DFT, and was followed down on both sides. A lower path, or another reaction altogether, may exist. Any barrier between the gas and the path's start wasn't searched for in DFT. Beside those counts, a second search from 35 new starts, with another learned potential, offered DFT one further path. The lowest product was also sought by a second search, from new starts.", "clusters": "A value “on a cluster” is the slab's in HSE06-D3(BJ), plus the named method's less HSE06-D3(BJ)'s on H11F3GeOSi4, which is cut from each structure around the reacting atoms, with H on its 9 cut bonds. A gas is its own cluster. Those runs are PySCF's, all-electron and scalar-relativistic (X2C), with density fitting and no counterpoise correction. The functionals are in x2c-TZVPPall with added diffuse functions, and the VV10 and rVV10 terms are evaluated on densities that were converged without them. CCSD(T) is on restricted Hartree–Fock orbitals in x2c-TZVPPall, with a frozen core, and without the empty natural orbitals that MP2 and HSE06 hardly fill. MP2 adds those orbitals and the step to x2c-QZVPPall with diffuse functions, without extrapolating. Whatever the cluster leaves out, such as most of a molecule's binding by dispersion, stays the hybrid's. As a test of the cut, the change from r²SCAN+rVV10 to HSE06-D3(BJ) in the barrier differs by 0.02 eV between cluster and slab, or 1% of that value. In six steps of deposition, ωB97M-V's values on a cluster lay a mean 0.07 eV (6%) from its values on the whole slab in our DFT code, mostly binding more, and 0.19 eV (25%) for one adsorption.", "zero_point_terms": "They are harmonic, from the vibrations of 11 atoms at and around the reacting bonds, with all the others held. DFT's are from central differences of 0.03 Å, which soften the turning of an X–H, so that a free H₂'s or HF's reads up to about 200i cm⁻¹. "}, "known_errors": ["Where 17 saddles from the same search were set against experiments, mostly for small molecules on silicon and metals, r²SCAN+rVV10's energy from the gas was off by 0.38 eV on average (70% of their mean size), and too low in 16. Against seven measured activation energies of eliminations from silanes, halodisilanes and germanes in the gas, r²SCAN+rVV10 with zero-point terms was off by 0.18 eV on average (8%), and missed our mark on the changes between like reactions (0.28 eV off, or about 100% of their mean size). On those molecules ωB97M-V (7%) and CCSD(T) (5%) met our marks. The highest step of one atom's removal didn't predict the measured activation energies of eight whole etches of Si and SiO₂, and missed our mark. Three of those, all by halogens or their atoms, had a stage for which no path to a stable product was found, and the other five were off by 0.8 eV on average (about 80%). These checks, and any counts of repeated searches, are from calculations in our DFT code, another code. The quickest 26 of 28 steps that were searched afresh in both codes had the same sort of outcome, though in one a search found only a part of the path. Their r²SCAN+rVV10 barriers and other energies differed by a mean 0.018 eV (under 2%), and by at most 0.05 eV but for two reaction energies (0.13 and 0.28 eV), whose searches probably found different products. The other 2 weren't compared.", "In a random 44 steps with a whole barrier, a harder search from another seed moved that by a mean 0.04 eV (3%), and lowered no highest saddle by over 0.05 eV, but in two it found only a barrier 0.3 or 0.5 eV (5 or 48%) higher. Of eight with a partial or stray path, it lowered one by 1.05 eV (75% of those barriers' mean). Of 11 with no barrier, it gave a saddle in one. ", "Energies are electronic ones, extrapolated to no smearing, with no zero-point, thermal or entropy terms and no spin–orbit coupling. They hold for this slab and coverage, and the slab's size wasn't varied for this case."], "reacting_bonds": {"mechanism_searched": "The reacting Ge atom gains OH, and the Si atom from which it parts gains H.", "site_and_mechanism": "directly", "bonds_to_form": ["Ge72–O76", "Si46–H77"], "bonds_to_break": ["O76–H77", "Ge72–Si46"]}, "outcome": "One saddle was found on the path.", "values": [{"quantity": "barrier", "definition": "The energy of the saddle less that of the path's start.", "eV": {"r²SCAN+rVV10": 2.22, "CCSD(T) on a cluster": 2.56, "HSE06-D3(BJ)": 2.38, "rev-vdW-DF2": 2.18, "RPBE": 2.25, "ωB97M-V on a cluster": 2.56}, "agreement": "The slab's 3 methods with dispersion span 0.20 eV, or 9% of r²SCAN+rVV10's value.", "zero_point_term_to_add_eV": {"r²SCAN+rVV10": -0.17}}, {"quantity": "saddle's energy from the gas", "definition": "The energy of the saddle less that of the reactants apart. It's negative where the saddle lies below the gas's level.", "eV": {"r²SCAN+rVV10": 1.86, "CCSD(T) on a cluster": 2.34, "HSE06-D3(BJ)": 2.13, "rev-vdW-DF2": 1.9, "RPBE": 2.36, "ωB97M-V on a cluster": 2.26}, "agreement": "The slab's 3 methods with dispersion agree on the sign, and span 0.27 eV, or 15% of r²SCAN+rVV10's value. RPBE, without dispersion, has the same sign as r²SCAN+rVV10.", "zero_point_term_to_add_eV": {"r²SCAN+rVV10": -0.09}}, {"quantity": "reverse barrier", "definition": "The energy of the saddle less that of the path's end.", "eV": {"r²SCAN+rVV10": 1.61, "CCSD(T) on a cluster": 2.14, "HSE06-D3(BJ)": 1.78, "rev-vdW-DF2": 1.53, "RPBE": 1.95, "ωB97M-V on a cluster": 2.01}, "agreement": "The slab's 3 methods with dispersion span 0.25 eV, or 16% of r²SCAN+rVV10's value.", "zero_point_term_to_add_eV": {"r²SCAN+rVV10": -0.08}}, {"quantity": "largest rise", "definition": "Each method's own largest rise from one state to a later one, between the reactants and the products, among the states that it calculated. In r²SCAN+rVV10 it's from the path's start to the saddle.", "eV": {"r²SCAN+rVV10": 2.22, "CCSD(T) on a cluster": 2.56, "HSE06-D3(BJ)": 2.38, "rev-vdW-DF2": 2.18, "RPBE": 2.36, "ωB97M-V on a cluster": 2.56}, "agreement": "The slab's 3 methods with dispersion span 0.20 eV, or 9% of r²SCAN+rVV10's value.", "zero_point_term_to_add_eV": {"r²SCAN+rVV10": -0.17}}, {"quantity": "adsorption energy", "definition": "The energy of the path's start less that of the reactants apart. It's negative where the gas binds, before it reacts. Only places near the reacting sites were searched.", "eV": {"r²SCAN+rVV10": -0.37, "CCSD(T) on a cluster": -0.23, "HSE06-D3(BJ)": -0.25, "rev-vdW-DF2": -0.28, "RPBE": 0.11, "ωB97M-V on a cluster": -0.3}, "agreement": "The slab's 3 methods with dispersion agree on the sign, and span 0.12 eV, or 32% of r²SCAN+rVV10's value. RPBE, without dispersion, has the opposite sign to r²SCAN+rVV10.", "zero_point_term_to_add_eV": {"r²SCAN+rVV10": 0.08}}, {"quantity": "reaction energy", "definition": "The energy of the products apart less that of the reactants apart. It's negative where the step releases energy. The surface after was relaxed from this path's end, and may not be in its lowest form.", "eV": {"r²SCAN+rVV10": 0.51, "CCSD(T) on a cluster": 0.47, "HSE06-D3(BJ)": 0.66, "rev-vdW-DF2": 0.62, "RPBE": 0.32, "ωB97M-V on a cluster": 0.54}, "agreement": "The slab's 3 methods with dispersion agree on the sign, and span 0.15 eV, or 29% of r²SCAN+rVV10's value. RPBE, without dispersion, has the same sign as r²SCAN+rVV10.", "zero_point_term_to_add_eV": {"r²SCAN+rVV10": -0.02}}, {"quantity": "reaction energy before anything leaves", "definition": "The energy of the path's end less that of the reactants apart.", "eV": {"r²SCAN+rVV10": 0.24, "CCSD(T) on a cluster": 0.2, "HSE06-D3(BJ)": 0.35, "rev-vdW-DF2": 0.37, "RPBE": 0.41, "ωB97M-V on a cluster": 0.25}, "agreement": "The slab's 3 methods with dispersion agree on the sign, and span 0.13 eV, or 54% of r²SCAN+rVV10's value. RPBE, without dispersion, has the same sign as r²SCAN+rVV10.", "zero_point_term_to_add_eV": {"r²SCAN+rVV10": -0.01}}, {"quantity": "desorption energy of what leaves", "definition": "The energy of the products apart less that of the path's end. It includes the surface's relaxation afterwards, and no barrier to it was searched for.", "eV": {"r²SCAN+rVV10": 0.26, "CCSD(T) on a cluster": 0.27, "HSE06-D3(BJ)": 0.31, "rev-vdW-DF2": 0.25, "RPBE": -0.09, "ωB97M-V on a cluster": 0.29}, "agreement": "The slab's 3 methods with dispersion agree on the sign, and span 0.06 eV, or 23% of r²SCAN+rVV10's value. RPBE, without dispersion, has the opposite sign to r²SCAN+rVV10.", "zero_point_term_to_add_eV": {"r²SCAN+rVV10": -0.02}}], "rate_constants": {"about": "log₁₀ of rates in s⁻¹ over one saddle at one site, by harmonic transition-state theory. Each takes its method's energies, and r²SCAN+rVV10's quantum vibrations of the atoms that the zero-point terms cover, with those under 50 cm⁻¹ raised to that. The spread is that of the methods with dispersion. It isn't the whole error, since tunnelling, other paths, anharmonic motion and the other atoms' entropy are left out. None is given where a barrier is too low for the theory, or from a molecule that the method binds by under 3kT. They haven't been checked against measurements, and aren't rates of growth or etching.", "tables": [{"of": "From the gas over the saddle. It's for a free site and an ideal gas at 1 Torr, and holds while adsorbed molecules mostly desorb again. None is given where they would mostly fill the site.", "rates": [{"celsius": 25, "log10_per_second": {"r²SCAN+rVV10": -27.5, "CCSD(T) on a cluster": -35.7, "HSE06-D3(BJ)": -32.2, "rev-vdW-DF2": -28.2, "RPBE": -36.1, "ωB97M-V on a cluster": -34.4}, "spread_in_decades": 8.2}, {"celsius": 250, "log10_per_second": {"r²SCAN+rVV10": -14.8, "CCSD(T) on a cluster": -19.4, "HSE06-D3(BJ)": -17.5, "rev-vdW-DF2": -15.2, "RPBE": -19.7, "ωB97M-V on a cluster": -18.7}, "spread_in_decades": 4.6}, {"celsius": 600, "log10_per_second": {"r²SCAN+rVV10": -7.9, "CCSD(T) on a cluster": -10.6, "HSE06-D3(BJ)": -9.4, "rev-vdW-DF2": -8.1, "RPBE": -10.8, "ωB97M-V on a cluster": -10.2}, "spread_in_decades": 2.7}]}, {"of": "From the path's start over the saddle. The molecule can desorb instead, so this doesn't rank gases by how readily they react.", "rates": [{"celsius": 25, "log10_per_second": {"r²SCAN+rVV10": -22.5, "CCSD(T) on a cluster": -28.3, "HSE06-D3(BJ)": -25.2, "rev-vdW-DF2": -21.7, "RPBE": null, "ωB97M-V on a cluster": -28.2}, "spread_in_decades": 6.6}, {"celsius": 250, "log10_per_second": {"r²SCAN+rVV10": -7.6, "CCSD(T) on a cluster": -10.9, "HSE06-D3(BJ)": -9.2, "rev-vdW-DF2": -7.2, "RPBE": null, "ωB97M-V on a cluster": -10.9}, "spread_in_decades": 3.7}, {"celsius": 600, "log10_per_second": {"r²SCAN+rVV10": 0.3, "CCSD(T) on a cluster": null, "HSE06-D3(BJ)": null, "rev-vdW-DF2": null, "RPBE": null, "ωB97M-V on a cluster": null}}]}, {"of": "Backwards from the path's end over the saddle. The molecule can desorb instead, so this doesn't rank gases by how readily they react.", "rates": [{"celsius": 25, "log10_per_second": {"r²SCAN+rVV10": -14.0, "CCSD(T) on a cluster": -22.9, "HSE06-D3(BJ)": -16.8, "rev-vdW-DF2": -12.6, "RPBE": null, "ωB97M-V on a cluster": -20.6}, "spread_in_decades": 10.3}, {"celsius": 250, "log10_per_second": {"r²SCAN+rVV10": -2.8, "CCSD(T) on a cluster": -7.9, "HSE06-D3(BJ)": -4.4, "rev-vdW-DF2": -2.0, "RPBE": null, "ωB97M-V on a cluster": -6.6}, "spread_in_decades": 5.9}, {"celsius": 600, "log10_per_second": {"r²SCAN+rVV10": 3.2, "CCSD(T) on a cluster": 0.1, "HSE06-D3(BJ)": 2.2, "rev-vdW-DF2": 3.6, "RPBE": null, "ωB97M-V on a cluster": 0.9}, "spread_in_decades": 3.5}]}]}, "notes": ["A separate search over sites and conformers found no product of this equation alone that lies more than 0.05 eV below this path's."], "states": {"about": "All of these are r²SCAN+rVV10's, unless a key names another method. An atom's number is its place in the cell, and a bonded neighbour is any atom within about 1.3 times the sum of the covalent radii, which at a saddle can be a mere contact. Energies count from the surface before the step, with any arriving gas far away. An imaginary wavenumber is from DFT's curvature along a direction that the optimiser's model gave, so its size is roughly a lower limit. Stiff vibrations are the harmonic ones above 1300 cm⁻¹, of the atoms around the reacting bonds alone. A slab's gap and edges are those of the whole thin slab at its k-points, surface states and underside included, so they aren't the material's own. Those points omit Γ, so they can overstate even the slab's gap, and serve only to compare states. Where a molecule has no bound empty level, its LUMO is a state of its box. The dipole is the whole cell's, and is positive where its positive end is on top. Bader's charges are left out where their basins were doubtful, and on a slab with covalent bonds between like atoms, where their signs can mislead. Hirshfeld's are on another scale, and are usually several times smaller. ", "in_order": [{"state": "the surface before the step", "is": "a minimum", "lengths_Å": {"Ge72–Si46": 2.36}, "bonded_neighbours_Å": {"Si46": "Si37 2.34, Si43 2.34, Si45 2.34, Ge72 2.36", "Ge72": "F74 1.73, F75 1.73, F73 1.73, Si46 2.36"}, "hirshfeld_charges_e": {"Si46": 0.02, "Ge72": 0.51}, "gap_eV": {"r²SCAN+rVV10": 1.43, "HSE06-D3(BJ)": 1.85}, "band_edges_from_the_vacuum_eV": {"r²SCAN+rVV10": {"highest_filled": -5.98, "lowest_empty": -4.55}, "HSE06-D3(BJ)": {"highest_filled": -6.23, "lowest_empty": -4.38}}, "dipole_e_Å": -0.58}, {"state": "the arriving gas", "is": "a molecule of H₂O", "lengths_Å": {"O76–H77": 0.96}, "stiff_vibrations_per_cm": [1629, 3778, 3882], "bonded_neighbours_Å": {"O76": "H77 0.96, H78 0.96", "H77": "O76 0.96"}, "hirshfeld_charges_e": {"O76": -0.31, "H77": 0.15}, "homo_lumo_gap_eV": {"r²SCAN+rVV10": 7.19, "HSE06-D3(BJ)": 7.95}}, {"state": "the path's start", "is": "a minimum", "energy_eV": -0.37, "lengths_Å": {"Ge72–O76": 2.65, "Si46–H77": 4.12, "O76–H77": 0.97, "Ge72–Si46": 2.38}, "stiff_vibrations_per_cm": [1630, 3716, 3809], "bonded_neighbours_Å": {"Si46": "Si37 2.34, Si45 2.35, Si43 2.35, Ge72 2.38", "Ge72": "F74 1.74, F75 1.74, F73 1.75, Si46 2.38", "O76": "H78 0.97, H77 0.97", "H77": "O76 0.97"}, "hirshfeld_charges_e": {"Si46": 0.03, "Ge72": 0.49, "O76": -0.24, "H77": 0.16}, "gap_eV": {"r²SCAN+rVV10": 1.43, "HSE06-D3(BJ)": 1.85}, "dipole_e_Å": -0.25}, {"state": "the saddle", "is": "a saddle", "energy_eV": 1.86, "lengths_Å": {"Ge72–O76": 1.89, "Si46–H77": 1.74, "O76–H77": 1.4, "Ge72–Si46": 2.75}, "angles_deg": {"H77–O76–Ge72": 68, "Si46–Ge72–O76": 82, "O76–H77–Si46": 162, "Ge72–Si46–H77": 43}, "imaginary_wavenumber_per_cm": 1149, "stiff_vibrations_per_cm": [3696], "bonded_neighbours_Å": {"Si46": "H77 1.74, Si45 2.34, Si43 2.35, Si37 2.36, Ge72 2.75", "Ge72": "F75 1.72, F74 1.73, F73 1.76, H77 1.89, O76 1.89, Si46 2.75", "O76": "H78 0.97, Ge72 1.89", "H77": "Si46 1.74, Ge72 1.89"}, "hirshfeld_charges_e": {"Si46": 0.02, "Ge72": 0.6, "O76": -0.23, "H77": 0.02}, "gap_eV": {"r²SCAN+rVV10": 1.44, "HSE06-D3(BJ)": 1.86}, "dipole_e_Å": -0.33}, {"state": "the path's end", "is": "a minimum", "energy_eV": 0.24, "lengths_Å": {"Ge72–O76": 1.73, "Si46–H77": 1.49, "O76–H77": 3.06, "Ge72–Si46": 4.24}, "stiff_vibrations_per_cm": [2174, 3647], "bonded_neighbours_Å": {"Si46": "H77 1.49, Si37 2.34, Si43 2.34, Si45 2.35", "Ge72": "F74 1.70, F75 1.70, F73 1.71, O76 1.73", "O76": "H78 0.97, Ge72 1.73", "H77": "Si46 1.49"}, "hirshfeld_charges_e": {"Si46": 0.06, "Ge72": 0.73, "O76": -0.27, "H77": -0.08}, "gap_eV": {"r²SCAN+rVV10": 1.43, "HSE06-D3(BJ)": 1.85}, "dipole_e_Å": -0.35}, {"state": "the surface after the step", "is": "a minimum", "lengths_Å": {"Si46–H77": 1.49}, "stiff_vibrations_per_cm": [2147], "bonded_neighbours_Å": {"Si46": "H77 1.49, Si37 2.34, Si45 2.35, Si43 2.35", "H77": "Si46 1.49"}, "hirshfeld_charges_e": {"Si46": 0.06, "H77": -0.07}, "gap_eV": {"r²SCAN+rVV10": 1.43, "HSE06-D3(BJ)": 1.85}, "band_edges_from_the_vacuum_eV": {"r²SCAN+rVV10": {"highest_filled": -5.05, "lowest_empty": -3.62}, "HSE06-D3(BJ)": {"highest_filled": -5.27, "lowest_empty": -3.42}}, "dipole_e_Å": 0.0}, {"state": "the leaving gas", "is": "a molecule of GeHOF₃", "lengths_Å": {"Ge72–O76": 1.73}, "stiff_vibrations_per_cm": [3792], "bonded_neighbours_Å": {"Ge72": "F73 1.70, F74 1.71, F75 1.71, O76 1.73", "O76": "H78 0.96, Ge72 1.73"}, "hirshfeld_charges_e": {"Ge72": 0.74, "O76": -0.28}, "homo_lumo_gap_eV": {"r²SCAN+rVV10": 6.94, "HSE06-D3(BJ)": 8.24}}]}, "structures": {"about": "Positions in Å of the reacting groups and the atoms that hold them, with the vacuum along +z. The minima and saddles are r²SCAN+rVV10's. The slab is periodic in its plane, so two bonded atoms may be printed a cell apart.", "the path's start": "Si37 5.80 5.57 13.81; Si43 1.90 5.56 13.77; Si45 3.84 2.19 13.77; Si46 3.86 4.44 14.45; Ge72 3.57 4.27 16.81; F73 2.07 3.39 16.99; F74 4.59 3.25 17.80; F75 3.18 5.65 17.80; O76 5.82 5.58 17.27; H77 6.08 4.89 17.89; H78 5.34 6.22 17.81", "the saddle": "Si37 5.78 5.56 13.73; Si43 1.90 5.57 13.80; Si45 3.84 2.19 13.78; Si46 3.84 4.43 14.47; Ge72 3.34 4.37 17.18; F73 2.07 3.31 16.57; F74 3.77 3.32 18.48; F75 2.35 5.69 17.67; O76 5.01 5.25 17.23; H77 4.70 4.78 15.95; H78 5.66 4.77 17.77", "the path's end": "Si37 5.77 5.55 13.76; Si43 1.92 5.55 13.76; Si45 3.83 2.22 13.77; Si46 3.85 4.45 14.51; Ge72 4.49 3.53 18.60; F73 3.20 2.64 17.92; F74 4.57 3.11 20.25; F75 4.11 5.18 18.55; O76 5.99 3.22 17.78; H77 3.84 4.48 16.00; H78 5.91 2.48 17.16"}, "run_times": ["relaxations with the learned potential PET-MAD and D3(BJ) (75 atoms): 37 s on 8 vCPUs (AMD EPYC).", "search for the step's paths with the learned potential PET-MAD and D3(BJ) (78 atoms): 2,225 s on 16 vCPUs (AMD EPYC).", "starts for a second search with the learned potential PET-MAD and D3(BJ) (78 atoms): 228 s on 8 vCPUs (AMD EPYC).", "searches for saddles and their ends with a learned potential, and not DFT (78 atoms): 69 s on one shared H100.", "single points on a second search's paths with the learned potential PET-MAD and D3(BJ) (78 atoms): 68 s on 4 vCPUs (AMD EPYC).", "search for the lowest product with the learned potential PET-MAD and D3(BJ) (78 atoms): 97 s on 16 vCPUs (AMD EPYC).", "first guesses at the step's saddles with the learned potential PET-MAD and D3(BJ) (78 atoms): 250 s on 16 vCPUs (AMD EPYC).", "relaxations with a learned potential, and not DFT (72 atoms): 16 s on one shared H100.", "checks of the proposed structures with the learned potential PET-MAD and D3(BJ) (78 atoms): 43 s on 8 vCPUs (AMD EPYC).", "single points of a molecule or a capped cluster in HSE06-D3(BJ), ωB97M-V, r²SCAN+rVV10, in a triple-zeta basis, in PySCF, 7 runs (3 to 20 atoms): 12 to 227 s each on 8 vCPUs (AMD EPYC).", "CCSD(T) of a molecule or a capped cluster in a triple-zeta basis, with MP2 in a quadruple-zeta one, in PySCF, 4 runs (17 to 20 atoms): 1,121 to 2,515 s each on 16 vCPUs (AMD EPYC).", "CCSD(T) of a molecule or a capped cluster in a triple-zeta basis, with MP2 in a quadruple-zeta one, in PySCF, 3 runs (3 to 14 atoms): 6 to 115 s each on 8 vCPUs (AMD EPYC)."]}